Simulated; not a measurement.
{"formula": "MgFeV(P2O7)2", "space_group": "P1", "property": "relaxed structure and formation energy", "method": {"name": "r²SCAN+U (U = 2.5 eV on Fe and 1 eV on V)", "program": "dft", "known_error": "On oxides and halides with a U in our tests, it missed measured formation enthalpies by 0.03 eV per atom and volumes by 1% on average. Its competing phases and elements may have used any of our builds. Put on one zero, their energies agreed within 0.13 meV per atom in nine of ten, but about one magnetic run in fifty ended in another state."}, "notes": ["The hull is built from a list of measured and predicted phases of these elements, in the same method. Most of those were relaxed by a learned potential and then loosely by DFT, which in a few left the potential's cell as it was.", "The energies of the metals with a U, and of O₂, F₂ and Cl₂, each have a shift that is fitted to measured formation enthalpies.", "A label such as P1 counts that element's sites, in the structure's order.", "The formation energy is relative to hcp Mg, Fe's fitted energy, V's fitted energy, black P (measured enthalpies usually start from red P or else from white P, which lies higher) and O₂'s fitted energy.", "Its gap is called direct or indirect in the zone of the magnetic cell, which is twice as large as the crystal's primitive cell and folds its bands.", "In our tests on oxides, the gap in r²SCAN with a U missed measured ones by 0.5 eV on average, and was about as often too wide as too narrow.", "r²SCAN+U can choose the wrong magnetic order, or give one to a crystal that really has none."], "caution": "Some of these results are doubtful; see the notes after them.", "values": {"formation_energy_eV_per_atom": -2.48, "energy_above_hull_meV_per_atom": 37, "band_gap_eV": 1.69, "gap_is_direct": true, "least_direct_gap_eV": 1.69, "density_g_per_cm3": 3.17, "volume_Å3_per_atom": 11.94, "magnetic_order": "antiferromagnetic", "kind_of_order_is_decided_in_this_method": true, "net_moment_μB_per_formula_unit": 0.0, "dimensions_of_bonding": 3, "is_polar": true, "nearest_neighbours_Å": {"P–O": 1.5, "V–O": 1.92, "Fe–O": 1.95, "Mg–O": 2.01}, "neighbours": {"Mg": "6 O at 2.01 to 2.26 Å", "Fe": "6 O at 1.95 to 2.17 Å [FeO₆ octahedron, uneven bonds, angles 74 to 100°]", "V": "6 O at 1.92 to 2.21 Å [VO₆ octahedron, uneven bonds, angles 74 to 104°]", "P1, P2, P3 and P4": "4 O at 1.50 to 1.65 Å", "O1, O3 and O12": "1 P at 1.50 to 1.52 Å and 1 V at 1.92 to 1.94 Å (P–O–V 140 to 144°)", "O2, O5, O8 and O13": "1 P at 1.50 to 1.51 Å and 1 Fe at 1.95 to 1.99 Å (P–O–Fe 131 to 140°)", "O4, O7 and O10": "1 P at 1.53 to 1.54 Å, 1 V at 2.09 to 2.21 Å and 1 Mg at 2.12 to 2.22 Å", "O6 and O11": "1 P at 1.52 to 1.53 Å, 1 Fe at 2.08 to 2.17 Å and 1 Mg at 2.01 to 2.23 Å", "O9": "2 P at 1.58 and 1.61 Å (134° apart)", "O14": "2 P at 1.64 and 1.65 Å (125° apart) and 1 Mg at 2.26 Å"}, "shortest_distances_of_other_pairs_Å": {"Mg–V": 3.33, "Mg–Fe": 3.38}, "lowest_mixture_of_other_formulas": [{"formula": "MgP2O6", "space_group": "C2/c", "share_of_atoms": 0.429, "formation_energy_eV_per_atom": -2.693}, {"formula": "VPO4", "space_group": "Cmcm", "share_of_atoms": 0.286, "formation_energy_eV_per_atom": -2.574, "structure_is_from": "the Materials Project"}, {"formula": "FePO4", "space_group": "P-1", "share_of_atoms": 0.286, "formation_energy_eV_per_atom": -2.197, "structure_is_from": "the Materials Project"}], "energy_above_that_mixture_meV_per_atom": 37}, "structure": {"cell": {"a": 4.849, "b": 6.981, "c": 8.017, "alpha": 91.5, "beta": 90.49, "gamma": 112.46}, "sites": [["Mg", "1a", -0.1758, -0.0242, 0.0025], ["Fe", "1a", 0.5921, 0.9026, 0.4], ["V", "1a", 0.1623, 0.4607, 0.8789], ["P", "1a", -0.0253, 0.654, 0.2114], ["P", "1a", 0.2035, 0.1151, 0.6076], ["P", "1a", 0.5525, 0.2412, 0.0983], ["P", "1a", 0.7931, 0.7078, 0.7095], ["O", "1a", 0.1275, 0.6504, 0.0474], ["O", "1a", 0.1827, 0.6914, 0.3583], ["O", "1a", 0.2898, 0.3178, 0.7048], ["O", "1a", 0.2508, 0.2448, 0.0472], ["O", "1a", 0.467, 0.0583, 0.5681], ["O", "1a", 0.5314, 0.0464, 0.1869], ["O", "1a", 0.592, 0.6909, 0.861], ["O", "1a", 0.6475, 0.6966, 0.5419], ["O", "1a", 0.7135, 0.4284, 0.2262], ["O", "1a", 0.7459, 0.2461, 0.946], ["O", "1a", 0.8148, 0.8045, 0.2011], ["O", "1a", 0.9826, 0.581, 0.7164], ["O", "1a", 1.0033, 0.0952, 0.458], ["O", "1a", 1.0117, 0.951, 0.7489]], "relaxed_in": "r²SCAN+U (U = 2.5 eV on Fe and 1 eV on V)", "before_relaxation": {"source": "a calculated one from the Alexandria database", "space_group": "P1", "cell": {"a": 5.021, "b": 6.848, "c": 8.351, "alpha": 90.32, "beta": 90.41, "gamma": 109.48}, "sites": [["Mg", "1a", 0, 0, 0], ["Fe", "1a", 0.6, 0.9087, 0.3986], ["V", "1a", 0.1888, 0.4747, 0.8769], ["P", "1a", 0.0159, 0.6815, 0.2011], ["P", "1a", 0.1734, 0.1061, 0.608], ["P", "1a", 0.62, 0.2621, 0.1086], ["P", "1a", 0.7808, 0.6989, 0.7087], ["O", "1a", 0.1225, 0.7029, 0.0263], ["O", "1a", 0.235, 0.6852, 0.3261], ["O", "1a", 0.2855, 0.3014, 0.7075], ["O", "1a", 0.3508, 0.2771, 0.0282], ["O", "1a", 0.4012, 0.0207, 0.5565], ["O", "1a", 0.5357, 0.078, 0.2179], ["O", "1a", 0.5723, 0.6798, 0.848], ["O", "1a", 0.664, 0.6983, 0.5416], ["O", "1a", 0.7641, 0.4621, 0.2166], ["O", "1a", 0.8394, 0.2445, 0.9829], ["O", "1a", 0.8684, 0.847, 0.2131], ["O", "1a", 0.9578, 0.5568, 0.7208], ["O", "1a", 0.962, 0.1104, 0.4787], ["O", "1a", 0.9932, 0.9375, 0.7505]]}}, "notes_on_the_results": {"notes": ["DFT reaches this structure both by itself and after a learned potential has taken the relaxation's first steps. No distortion of lower symmetry was looked for, except any that an order of spins or orbitals brings, so the crystal may be unstable against one.", "The crystal's relaxation moved far from the starting structure.", "Through its 6 O, Mg shares edges with 1 Fe, 1 V and 2 P, and corners with 1 V and 3 P. Through its 6 O, Fe shares an edge with 1 Mg, and corners with 6 P. Through its 6 O, V shares an edge with 1 Mg, and corners with 1 Mg and 6 P. Through their 4 O, P1 and P2 each share corners with 1 Mg, 2 Fe, 1 V and 1 P (P–O–P 125 to 134°). Through its 4 O, P3 shares an edge with 1 Mg, and corners with 1 Mg, 1 Fe, 2 V and 1 P (P–O–P 134°). Through its 4 O, P4 shares an edge with 1 Mg, and corners with 1 Fe, 2 V and 1 P (P–O–P 125°).", "The FePO₄ in the mixture lies 17 meV per atom below a measured form, which is in space group P3_121 (COD 1518115).", "No other structure of this formula was found to lie lower.", "Occupations of the d shells' natural orbitals, out of 1 for each spin, with U = 2.5 eV on Fe and 1 eV on V: Fe, majority 1.00 × 2, 0.99 × 3 and minority 0.23, 0.20, 0.10, 0.09, 0.07; V, majority 0.99 × 2, 0.25, 0.19, 0.14 and minority 0.21, 0.17, 0.10, 0.06 × 2.", "The electrons with a U may settle in several states, and this is the lowest that a search found in this cell."]}, "run_times": {"relaxation_and_ground_state": ["The learned potential PET-OMat, first guess at the structure, which DFT may not use (21 atoms): 16 s on 4 vCPUs (AMD EPYC).", "r²SCAN+U single point, 31 runs: from 8 s (21 atoms, 48 k-points, spin-polarised, light settings) to 2.2 min (42 atoms, 90 k-points, spin-polarised) on 16 vCPUs, summing to 16 min.", "r²SCAN+U single point (21 atoms, 48 k-points, light settings): 31 s on 4 vCPUs (AMD EPYC).", "r²SCAN+U search for the lowest filling of the orbitals, 2 runs (21 atoms, 12 k-points, spin-polarised, light settings): 76 to 96 s each on 4 vCPUs (AMD EPYC).", "r²SCAN+U search for the lowest filling of the orbitals (42 atoms, 8 k-points, spin-polarised, light settings): 23 s on 16 vCPUs (AMD EPYC).", "r²SCAN+U relaxation, 5 runs (21 atoms): from 26 s (48 k-points, 9 steps) to 53 s (24 k-points, spin-polarised, 14 steps) on 16 vCPUs, summing to 2.8 min.", "r²SCAN+U single point with band energies, 2 runs (42 atoms, 90 k-points, spin-polarised): 2.7 min (bands at 54 k-points) and 3.1 min (bands at 107 k-points) on 16 vCPUs (AMD EPYC).", "Together these used 7.0 vCPU-hours."]}}